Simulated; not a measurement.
{"formula": "RbCl", "space_group": "Fm-3m", "property": "a calculation that gave no result", "of": "relaxed structure and ground state", "method": {"name": "AM05", "program": "VASP 6.6.1", "in_general": "The crystal is relaxed with density functional theory in VASP, a plane-wave PAW code, using AM05, a GGA functional, with spin. DFT starts from a learned potential's guess (PET-MAD or PET-OMat) where that lies near the starting structure, and from the starting structure too where the guess goes far. A few collinear magnetic orders are tried wherever a moment survives, and the relaxation keeps the starting symmetry unless such an order lowers it. All this is at 0 K, for perfectly ordered crystals, without zero-point energy, spin–orbit coupling, a Hubbard U or long-range dispersion forces. VASP gives the energies, forces and stresses, and our own optimiser moves the atoms and the cell, with the stress corrected for the finite cutoff."}, "notes": ["Its times may leave out other runs that it had begun."], "structure": {"relaxed_in": null, "starting_structure": "a measured one from the Crystallography Open Database", "before_relaxation": {"space_group": "Fm-3m", "cell": {"a": 6.579}, "sites": [["Rb", "4a", 0, 0, 0], ["Cl", "4b", 0.5, 0.5, 0.5]]}}, "notes_on_the_results": {"notes": ["Elemental Cl couldn't be calculated in AM05, for the formation energy, and our set-up then gave none of the crystal's values."]}, "run_times": {"this_calculation": ["VASP, AM05 single point (2 atoms, 4×4×4 k-mesh, spin-polarised, light settings): 14 s on 16 vCPUs (AMD EPYC).", "The learned potential PET-OMat, finite-difference Hessian to precondition DFT's relaxation (2 atoms): 9 s on 4 vCPUs (AMD EPYC).", "Together these used 4.3 vCPU-minutes."]}}